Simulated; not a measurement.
{"formula": "CuSbS", "space_group": "Pmn2_1", "property": "plasma frequency and Fermi velocity", "method": {"name": "r²SCAN", "program": "The DFT code and BoltzTraP2 26.3.1", "known_error": "In our tests on 28 metals, its plasma frequencies missed the measured ones by 13% in the median and were mostly too high, most of all in the magnets Fe and FeSn, at 1.7 and 2.6 times the measured."}, "notes": ["BoltzTraP2 interpolated the bands from 735 irreducible k-points. The sums over the Fermi surface are at 300 K, without spin–orbit coupling. The plasma frequency is Drude's, unscreened. All electrons are taken to have one mean free path λ, which isn't calculated. Correlations that make electrons heavier are left out."], "caution": "The crystal's structure or ground state is in some doubt; see the notes after the results.", "values": {"plasma_frequency_eV": 4.12, "rms_fermi_velocity_1e5_m_per_s": 6.02, "resistivity_times_mean_free_path_1e-16_ohm_m2": 19.0, "lowest_plasma_frequency_eV": 3.12, "highest_plasma_frequency_eV": 4.93, "resistivity_times_mean_free_path_along_best_axis_1e-16_ohm_m2": 14.8, "resistivity_times_mean_free_path_along_worst_axis_1e-16_ohm_m2": 29.0}, "structure": {"cell": {"a": 3.663, "b": 5.183, "c": 6.215}, "sites": [["Cu", "2a", 0, 0.1975, 0], ["Sb", "2a", 0, 0.447, 0.3796], ["S", "2a", 0, 0.0665, 0.621]], "relaxed_in": "r²SCAN", "starting_structure": "a calculated one from the Alexandria database"}, "ground_state": {"method": "r²SCAN", "program": "dft", "energy_above_hull_meV_per_atom": 105, "magnetic_order": "none"}, "notes_on_the_results": {"notes": ["The plasma frequency is 4.93 eV along a, 4.10 along c and 3.12 along b, with a root mean square of 4.12. On their own k-mesh, these sums have 0.35 states per eV and atom at the Fermi level.", "The resistivity times λ is 14.8 × 10⁻¹⁶ Ω m² along a, 17.9 along c and 29.0 along b, with a harmonic mean of 19.0.", "The remaining notes are on the crystal's structure and ground state.", "Another structure of this formula, one built by analogy in space group Pnma, lies 66 meV per atom below the crystal."]}, "run_times": {"this_property": ["r²SCAN single point with band energies (6 atoms, 360 k-points, bands at 120 k-points): 16 s on 4 vCPUs (AMD EPYC).", "r²SCAN single point with band energies, 4 runs (6 atoms, 360 k-points): from 8 s (bands at 295 k-points) to 15 s (bands at 735 k-points) on 16 vCPUs (AMD EPYC), summing to 41 s.", "BoltzTraP2, band interpolation and Boltzmann transport, 3 runs (6 atoms, 4 bands): from 8 s (735 irreducible k-points) to 14 s (120 irreducible k-points) on 4 vCPUs (AMD EPYC), summing to 32 s.", "Together these used 14 vCPU-minutes."]}}